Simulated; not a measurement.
{"formula": "CaYPd4Ga2", "space_group": "P-6m2", "property": "orbital make-up of the electronic states", "method": {"name": "r²SCAN, with Löwdin's projections of the states", "program": "our DFT code", "known_error": "In our tests on 61 crystals, our DFT code and VASP agreed within 0.05 eV on a centre and 1 point on a share nine times in ten, but another choice of orbitals often changes a share by 10 to 60% of itself, and typically moves a centre by 0.1 eV, or by 0.3 for an early metal's d and 0.7 for a metal's p."}, "notes": ["Our DFT code projects the states on free atoms' orbitals, made orthogonal by Löwdin's method, and our own script averages over energy, so counts and shares are approximate.", "A shell's centre is the mean energy of the middle 80% of its filled states, over all its element's atoms, and its marks are the means around their 10% and 90% points. Its count includes its share of the bonds, so a formally empty shell has one too.", "Energies are from the Fermi level, and states are counted down to −12 eV, or −17 for Y 4d, Ga 4s and Ga 4p. A shell may have gaps between its marks, so its centre is a mean and needn't be a level. Weight in a distant band can pull a mark far out, and the centre too.", "Densities of states are of both spins, and are converged to about 5%, except beside narrow peaks and in dips. Those at the Fermi level are averaged over about 0.1 eV, so beside a steep edge they take in its tail.", "The rest of the states lies in shells that aren't named, such as most elements' outer s, or in no orbital, as between the atoms. Most metals' empty p shells aren't projected on, so their neighbours' counts and shares take in part of that weight.", "The empty d shell of Ca is projected on for the shares, and not for the counts.", "The d shells of Ca and Y are wide enough to take in part of the neighbours' states, so their weight in the filled states and at the Fermi level can be too high."], "values": {"filled_shells": {"Y 4d": {"electrons_per_atom": 1.9, "centre_eV": -2.71, "lower_mark_eV": -6.0, "upper_mark_eV": -0.3}, "Pd 4d": {"electrons_per_atom": 9.4, "centre_eV": -3.3, "lower_mark_eV": -4.6, "upper_mark_eV": -2.1}, "Ga 4s": {"electrons_per_atom": 1.3, "centre_eV": -6.68, "lower_mark_eV": -8.1, "upper_mark_eV": -1.6}, "Ga 4p": {"electrons_per_atom": 2.3, "centre_eV": -2.99, "lower_mark_eV": -5.0, "upper_mark_eV": -0.4}}, "states_at_the_fermi_level_per_eV_per_atom": 0.48, "mean_states_per_eV_per_atom_in_ranges_from_the_fermi_level": {"−1.5 to 0 eV": 0.39, "−0.3 to 0 eV": 0.46, "0 to 0.3 eV": 0.49, "0 to 1.5 eV": 0.48}, "shares_at_the_fermi_level_percent": {"Ga 4p": 35, "Pd 4d": 18, "Y 4d": 18, "Ca 3d": 8, "Ga 4s": 3, "the rest": 18}, "states_at_the_fermi_level_per_eV_per_atom_of_its_element": {"Ca 3d": 0.31, "Y 4d": 0.67, "Pd 4d": 0.18, "Ga 4s": 0.054, "Ga 4p": 0.67}}, "structure": {"cell": {"a": 4.355, "c": 9.223}, "sites": [["Ca", "1a", 0, 0, 0], ["Y", "1d", "1/3", "2/3", 0.5], ["Pd", "2g", 0, 0, 0.3308], ["Pd", "2h", "1/3", "2/3", 0.1838], ["Ga", "2i", "2/3", "1/3", 0.2534]], "relaxed_in": "r²SCAN", "starting_structure": "a calculated one from the Open Quantum Materials Database"}, "ground_state": {"method": "r²SCAN", "program": "our DFT code", "energy_above_hull_meV_per_atom": 34, "magnetic_order": "none"}, "notes_on_the_results": {"notes": ["Within 1.5 eV of the Fermi level the density of states, per eV and atom and averaged over about 0.1 eV, is highest (0.69) at the upper end of that range. Within 1.5 eV of the Fermi level it is lowest (0.27) at −1.05 eV."]}, "run_times": {"this_property": ["Our DFT code, r²SCAN single point with density of states, 2 runs (8 atoms, 400 k-points, 2,023-point k-mesh for the density of states): 64 to 67 s each on 4 vCPUs (AMD EPYC).", "Of these, the runs added for the analysis of the shells (methods run: r²SCAN) used 4.5 vCPU-minutes.", "Of these, the runs added for the analysis of the Fermi level (methods run: r²SCAN) used 4.3 vCPU-minutes.", "A calculation may also rest on runs that weren't added for it."]}}